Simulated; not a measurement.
{"material": "amorphous SiO₂/largely crystalline HfO₂ with an oxide layer of Sn, at 3.6×10¹⁴ cations/cm²", "family": "thinner and thicker dipole layers between amorphous silica and largely crystalline hafnia", "design": {"dopant": "Sn", "codopant": null, "share": 50, "cations": 4}, "added_cations_1e14_per_cm2": {"Sn": 3.63}, "method": "Learned potentials made this structure. NEP89 quenched the two films, and PET-MAD relaxed them, and then, with every mass set to 25 u, melted the middle of the stack at 5000 K, held it at 3200 K for 4.5 ps, cooled it to 1400 K in 9 ps and then to 100 K, and relaxed it. r²SCAN at 500 eV (PAW, Γ point, dipole correction) then relaxed it for up to 12 steps, towards 0.12 eV/Å. Atoms tagged 0 stayed where the potentials put them, and those tagged 2 moved as one body. The undoped stacks' and crystalline oxides' values were calculated beforehand in the DFT code, with the same PAW files. A threshold shift is the vacuum step of a blank, which is the same stack with a layer of HfO₂, less this stack's. The blank's layer has as many cations as this one. What HSE06 adds to the blank is taken from a blank with eight. No cell was tested for whether bonds still join the silica to the hafnia.", "check_against_measurements": "At this dose the method failed its check. With La, Al and Y, mean shifts from the blank were 0.165 V off, where predicting no shift gives 0.166, though the three came out in the measured order. From the stack with no layer, which wasn't the check's zero, they were 0.05 V off. The measured values were interpolated or scaled from other doses, and the other elements and quantities are unchecked at this one. No measured shift was compared for Sn.", "limits": "There is no silicon channel, gate metal or fixed charge, and the layer was put at the interface by hand. The potentials have no explicit long-range electrostatics. PET-MAD's energies favour large dipoles more than r²SCAN's do, so it probably exaggerates differences between layers. The slab's free faces can set its gap. The melt's height is fixed by an assumed volume for each oxide, which the added thickness mostly repeats.", "note": "This is one small glass. Its step scatters from glass to glass by 0.6 to 1.2 V, depending on the layer, so only the mean of many is a prediction. A state's shares are as the DFT code divides it among the atoms, and another division would give other shares.", "zero_of_the_shifts": "The blank only adds HfO₂ to HfO₂, which should shift nothing, yet its vacuum step lies 0.21 ± 0.05 V from that of the stack with no layer, for an unknown cause. So the zero of these shifts is unsure by about that much, and those from the blank were mostly more negative than the measured ones. This layer's mean shift is negative from the blank and positive from the stack with no layer, so the calculation doesn't show which way it moves a threshold.", "threshold_shift_of_all_cells_V": {"mean": -0.082, "standard_error": 0.066, "cells": 118, "mean_from_the_stack_with_no_layer": 0.111}, "r2SCAN": {"vacuum_step_hafnia_less_silica_eV": -1.822, "slab_gap_eV": 2.865, "highest_filled_state_shares": {"Si": 0.04, "O": 0.94, "Hf": 0.01, "Sn": 0.0}, "lowest_empty_state_shares": {"Si": 0.01, "O": 0.55, "Hf": 0.09, "Sn": 0.34}, "threshold_shift_V": 0.245, "largest_force_left_eV_per_angstrom": 1.186, "dopants": {"Sn": {"effective_coordination_number": 4.64, "oxygen_bond_angstrom": 2.035, "share_of_its_oxygens_on_Si": 0.29, "share_of_its_oxygens_on_Hf": 0.76}}, "Si_O_Si_bridges": 41, "oxygens_on_one_Si": 14, "O_O_bonds": 0}, "structure_from_the_learned_potentials": {"cell_angstrom": [10.5, 10.5, 28.0], "elements": "Si O O O O Si O Si O O O O O O O O Si O O O O Si Si O Si Si Si Si O O O O O O O O O Si O O O Si Si O O O Si O Si Si Si Si O O Si O O O O O O O Si Si O O Si Si O Si O O O O O O O Hf O O O O O O Hf Hf Hf Hf Hf Hf Hf O O Hf Hf Hf Hf Hf Hf Hf Hf Hf Hf O O O O O Hf O O O Hf O O Hf O O O O O O O O O O O O O Hf O O Hf O O O O O Hf O O O O O O Sn Sn O O Sn O O O O O Sn", "tags": "000001100110010111111111100010001000000110111110011101001001010011111110221112121112121112222121111112212212211121221112221222122211222211122112111111111111", "positions_angstrom": [[9.438, 1.567, 7.371], [3.667, 6.087, 7.53], [10.252, 8.343, 5.751], [7.912, 2.169, 7.524], [0.241, 3.894, 8.652], [2.302, 9.466, 13.898], [1.872, 5.495, 15.188], [0.986, 3.529, 7.279], [6.335, 0.138, 7.286], [8.694, 5.979, 11.864], [4.118, 1.1, 10.81], [3.45, 8.221, 9.054], [4.907, 9.695, 5.394], [7.291, 9.312, 17.268], [9.073, 8.654, 8.25], [0.764, 6.389, 12.758], [9.933, 7.059, 12.229], [5.475, 3.177, 11.642], [10.072, 7.912, 10.824], [5.565, 0.878, 12.943], [1.595, 5.538, 9.99], [6.094, 7.794, 10.828], [6.017, 2.472, 12.996], [0.913, 9.391, 13.034], [0.021, 5.109, 9.66], [6.342, 1.71, 7.641], [2.511, 9.424, 8.464], [1.383, 8.343, 5.954], [3.44, 9.895, 12.822], [2.467, 2.821, 7.401], [5.47, 8.047, 7.334], [5.261, 2.635, 6.825], [7.545, 5.615, 14.296], [9.355, 0.16, 6.59], [1.267, 4.969, 6.605], [10.402, 2.577, 6.515], [9.43, 6.233, 8.991], [3.481, 10.419, 5.806], [10.253, 1.352, 8.765], [1.788, 10.332, 9.55], [5.387, 6.829, 9.672], [2.72, 5.62, 6.284], [2.859, 4.948, 10.884], [10.032, 4.281, 10.956], [5.799, 2.111, 9.157], [5.379, 9.234, 11.165], [1.955, 0.833, 16.471], [7.583, 8.795, 6.005], [6.082, 9.27, 6.47], [4.749, 2.553, 10.343], [4.638, 0.001, 11.921], [9.021, 7.712, 9.576], [2.229, 6.995, 5.52], [1.24, 2.135, 10.819], [9.071, 9.065, 6.661], [2.196, 9.582, 5.235], [8.907, 10.393, 13.37], [1.453, 8.596, 7.56], [3.56, 4.339, 5.618], [7.55, 8.042, 10.156], [3.37, 10.364, 7.446], [10.136, 0.084, 11.005], [4.518, 7.212, 8.343], [3.714, 2.834, 6.304], [7.52, 4.309, 16.555], [8.908, 7.719, 13.389], [10.302, 10.465, 12.6], [7.722, 6.603, 13.005], [2.343, 4.189, 12.304], [0.642, 0.891, 10.02], [3.697, 3.804, 10.011], [3.457, 1.497, 5.374], [0.29, 9.821, 20.738], [3.794, 2.047, 20.946], [1.697, 5.696, 18.308], [1.98, 8.67, 19.195], [6.344, 7.076, 12.285], [7.293, 0.575, 22.327], [5.312, 3.332, 19.193], [7.289, 9.821, 20.74], [3.538, 6.214, 11.639], [2.485, 3.258, 19.066], [0.264, 1.487, 13.157], [5.541, 6.982, 22.758], [7.11, 4.132, 18.574], [3.792, 0.574, 22.326], [0.565, 3.352, 12.285], [0.197, 9.521, 18.501], [10.325, 5.004, 18.479], [2.041, 8.412, 21.223], [9.042, 3.166, 21.242], [9.04, 4.54, 22.712], [2.042, 1.725, 22.762], [7.212, 7.378, 18.256], [5.542, 8.412, 21.222], [3.861, 9.204, 18.324], [5.693, 4.938, 15.449], [8.888, 1.76, 14.065], [7.014, 0.124, 18.734], [3.842, 5.294, 18.62], [3.83, 2.22, 18.072], [7.29, 5.832, 22.337], [3.791, 5.832, 22.336], [4.536, 5.992, 14.378], [9.04, 6.981, 22.758], [5.54, 9.786, 22.69], [9.861, 3.694, 14.058], [2.039, 4.54, 22.711], [5.542, 3.164, 21.243], [5.046, 0.59, 18.61], [6.486, 6.881, 16.457], [2.616, 0.339, 17.916], [0.291, 5.831, 22.336], [5.84, 5.851, 18.81], [3.789, 4.572, 20.757], [0.292, 0.575, 22.326], [7.612, 2.491, 12.846], [7.238, 2.034, 18.092], [9.138, 0.449, 18.822], [0.29, 4.573, 20.756], [5.541, 4.54, 22.711], [7.292, 4.574, 20.756], [10.098, 6.235, 16.651], [0.292, 2.05, 20.947], [9.044, 9.784, 22.691], [2.04, 6.981, 22.756], [4.47, 4.249, 17.02], [3.791, 7.295, 20.941], [0.29, 7.295, 20.939], [9.042, 8.411, 21.223], [0.822, 8.588, 16.884], [2.789, 2.201, 16.348], [2.043, 3.164, 21.242], [9.042, 1.724, 22.764], [7.291, 7.295, 20.94], [7.293, 2.05, 20.948], [0.393, 0.787, 16.982], [8.355, 1.508, 15.859], [9.257, 1.968, 17.521], [5.544, 1.724, 22.765], [2.042, 9.787, 22.691], [10.224, 3.699, 16.935], [9.09, 8.361, 19.079], [3.786, 9.82, 20.738], [9.087, 3.385, 19.152], [6.123, 8.767, 15.497], [9.203, 4.908, 15.506], [2.572, 7.993, 14.493], [5.624, 3.265, 14.34], [1.74, 6.894, 16.555], [5.701, 8.56, 19.145], [2.118, 0.026, 15.088], [3.586, 7.107, 17.634], [4.463, 9.349, 16.479], [8.472, 5.798, 18.66], [2.728, 6.186, 13.516]]}, "structure_after_r2SCAN": {"cell_angstrom": [10.5, 10.5, 28.0], "elements": "Si O O O O Si O Si O O O O O O O O Si O O O O Si Si O Si Si Si Si O O O O O O O O O Si O O O Si Si O O O Si O Si Si Si Si O O Si O O O O O O O Si Si O O Si Si O Si O O O O O O O Hf O O O O O O Hf Hf Hf Hf Hf Hf Hf O O Hf Hf Hf Hf Hf Hf Hf Hf Hf Hf O O O O O Hf O O O Hf O O Hf O O O O O O O O O O O O O Hf O O Hf O O O O O Hf O O O O O O Sn Sn O O Sn O O O O O Sn", "tags": "000001100110010111111111100010001000000110111110011101001001010011111110221112121112121112222121111112212212211121221112221222122211222211122112111111111111", "positions_angstrom": [[9.438, 1.567, 7.371], [3.667, 6.087, 7.53], [10.252, 8.343, 5.751], [7.912, 2.169, 7.524], [0.241, 3.894, 8.652], [2.064, 9.394, 13.762], [1.892, 5.37, 15.13], [0.986, 3.529, 7.279], [6.335, 0.138, 7.286], [8.568, 5.878, 11.867], [3.998, 1.021, 10.703], [3.45, 8.221, 9.054], [4.907, 9.695, 5.394], [6.652, 8.88, 17.075], [9.073, 8.654, 8.25], [0.625, 6.305, 12.812], [9.785, 6.966, 12.273], [5.33, 3.098, 11.548], [9.945, 7.846, 10.896], [5.358, 0.779, 12.872], [1.564, 5.557, 10.028], [6.031, 7.752, 10.823], [5.723, 2.377, 12.924], [0.664, 9.226, 12.947], [0.006, 5.099, 9.661], [6.342, 1.71, 7.641], [2.511, 9.424, 8.464], [1.383, 8.343, 5.954], [3.19, 9.867, 12.696], [2.467, 2.821, 7.401], [5.47, 8.047, 7.334], [5.261, 2.635, 6.825], [7.319, 5.399, 14.229], [9.355, 0.16, 6.59], [1.267, 4.969, 6.605], [10.402, 2.577, 6.515], [9.43, 6.233, 8.991], [3.481, 10.419, 5.806], [10.253, 1.352, 8.765], [1.781, 10.294, 9.566], [5.346, 6.768, 9.68], [2.72, 5.62, 6.284], [2.781, 4.856, 10.888], [10.034, 4.256, 10.965], [5.749, 2.068, 9.144], [5.248, 9.158, 11.157], [1.599, 0.667, 16.368], [7.583, 8.795, 6.005], [6.082, 9.27, 6.47], [4.622, 2.476, 10.248], [4.448, -0.081, 11.826], [8.97, 7.702, 9.567], [2.229, 6.995, 5.52], [1.174, 2.026, 10.87], [9.071, 9.065, 6.661], [2.196, 9.582, 5.235], [8.614, 10.242, 13.07], [1.453, 8.596, 7.56], [3.56, 4.339, 5.618], [7.484, 8.012, 10.146], [3.37, 10.364, 7.446], [10.042, -0.037, 10.853], [4.518, 7.212, 8.343], [3.714, 2.834, 6.304], [7.213, 3.962, 16.41], [8.767, 7.532, 13.487], [10.082, 10.308, 12.44], [7.581, 6.467, 13.006], [2.215, 4.115, 12.297], [0.609, 0.819, 9.992], [3.565, 3.733, 9.964], [3.457, 1.497, 5.374], [-0.066, 9.568, 20.614], [3.438, 1.794, 20.822], [1.485, 5.552, 18.202], [1.628, 8.412, 19.056], [6.248, 7.04, 12.293], [6.937, 0.321, 22.203], [4.939, 3.13, 19.071], [6.933, 9.567, 20.616], [3.532, 6.073, 11.709], [2.113, 3.072, 18.934], [0.028, 1.294, 13.075], [5.185, 6.728, 22.634], [6.789, 3.838, 18.474], [3.436, 0.32, 22.202], [0.458, 3.21, 12.275], [-0.177, 9.286, 18.356], [10.099, 4.697, 18.379], [1.685, 8.159, 21.099], [8.686, 2.912, 21.118], [8.684, 4.286, 22.588], [1.686, 1.471, 22.638], [6.963, 7.102, 18.296], [5.186, 8.158, 21.098], [3.438, 9.132, 18.416], [5.486, 4.658, 15.411], [8.629, 1.539, 13.935], [6.617, -0.206, 18.525], [3.577, 5.056, 18.574], [3.477, 2.026, 17.975], [6.934, 5.578, 22.213], [3.435, 5.578, 22.213], [4.506, 6.306, 14.649], [8.684, 6.727, 22.634], [5.184, 9.532, 22.566], [9.669, 3.46, 14.015], [1.683, 4.286, 22.587], [5.186, 2.91, 21.119], [4.655, 0.386, 18.58], [6.334, 6.414, 16.488], [2.227, 0.208, 17.859], [-0.065, 5.577, 22.212], [5.528, 5.617, 18.814], [3.433, 4.318, 20.634], [-0.064, 0.321, 22.202], [7.314, 2.535, 12.997], [6.852, 1.76, 17.954], [8.708, 0.105, 18.584], [-0.066, 4.319, 20.632], [5.185, 4.286, 22.587], [6.936, 4.32, 20.632], [9.918, 5.921, 16.531], [-0.064, 1.796, 20.823], [8.688, 9.531, 22.567], [1.684, 6.727, 22.632], [4.223, 4.069, 16.926], [3.435, 7.042, 20.817], [-0.066, 7.041, 20.815], [8.686, 8.157, 21.099], [0.473, 8.365, 16.754], [2.413, 2.049, 16.264], [1.687, 2.91, 21.119], [8.686, 1.47, 22.64], [6.935, 7.041, 20.816], [6.937, 1.796, 20.824], [0.047, 0.555, 16.89], [8.058, 1.202, 15.704], [8.871, 1.701, 17.376], [5.188, 1.47, 22.641], [1.686, 9.533, 22.567], [9.921, 3.413, 16.837], [8.726, 8.087, 18.95], [3.43, 9.566, 20.614], [8.742, 3.096, 19.024], [4.841, 7.733, 15.99], [8.917, 4.649, 15.402], [2.444, 7.951, 14.386], [5.076, 3.208, 14.158], [1.447, 6.697, 16.475], [5.308, 8.319, 19.05], [1.769, -0.078, 14.962], [3.48, 6.991, 17.378], [3.928, 9.359, 16.419], [8.211, 5.48, 18.481], [2.561, 6.138, 13.456]]}, "run_times": ["melt and quench of 2 cells with the learned potential PET-MAD, 64 runs (156 atoms): 2,024 to 5,084 s each on 4 vCPUs (AMD EPYC, Intel Xeon).", "r²SCAN relaxation, 128 runs (156 atoms): 91 to 918 s each on 16 vCPUs (AMD EPYC, Intel Xeon).", "HSE06 single point, 4 runs (156 atoms): 401 to 711 s each on 16 vCPUs (AMD EPYC, Intel Xeon)."]}